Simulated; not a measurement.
{"series": "HfO2 with n Mg on cation sites and n anion vacancies, in a cell of 32 formula units, as a (001) film at 0% strain", "what_changes": "the number n", "about": "These values are gathered from the members' own records, and the series may have further members that aren't given here. A pair of members is compared in the methods that have both. The methods disagree on it if two put it in opposite orders, each by more than any stated margin, and it's otherwise too close to tell if one is within that margin. Signs are counted likewise. A percentage is null where the mean size is within the margin. Agreement between methods doesn't show that they're right.", "quantities": [{"quantity": "the monoclinic (P2₁/c) phase's energy over that of the polar phase in the film's named orientation, in meV per formula unit", "methods_and_checks": ["DFT, from structures that the learned potential PET-MAD proposed. Each semilocal functional has its own relaxations, and any other method is a single point on those of r²SCAN+rVV10. A film is a bulk cell, strained from its own composition's stress-free polar phase. This phase takes its lowest orientation on that plane in r²SCAN+rVV10, while the polar one that it's set against isn't turned. The other methods mostly keep that orientation, which needn't be their lowest. The nearest checks against measurements follow, for r²SCAN+rVV10. The tetragonal phase's energy over the monoclinic's at 0 K, against the heats of that change in hot HfO2 and ZrO2: 28% too high on 2 values (mark 30%); the change is 98% off. This missed our marks. Whether the dopants with which one lab found a high remanent polarisation (Y, La, Sr, Ba, Nd, Sm and Er) favour polar over monoclinic HfO2, at 6.25%, more than those with a low one (Al, Ga, In, Mg, Co and Ni): 42 of 42 pairs go the right way. This met our marks. The order within either group wasn't tested. Which way HfO2's phases move with more Y, Sr, Ba, Mg or Ce, against experiment: 5 of 6 go the right way. This met our marks. The wrong one is Mg's."], "members": [{"member": "n = 0 (Hf32O64)", "r²SCAN+rVV10": -38.9, "r²SCAN": -53.4, "PBEsol": -54.6, "LDA": -44.7, "HSE06": -58.1, "RPA@r²SCAN": -38.0}, {"member": "n = 1 (Hf31MgO63)", "r²SCAN+rVV10": -38.9, "r²SCAN": -52.9, "PBEsol": -53.3, "LDA": -43.6, "HSE06": -57.6}, {"member": "n = 2 (Hf30Mg2O62)", "r²SCAN": -53.2, "PBEsol": -53.3, "LDA": -44.1, "HSE06": -58.6}]}, {"quantity": "the tetragonal (P4₂/nmc) phase's energy over that of the polar phase in the film's named orientation, in meV per formula unit", "methods_and_checks": ["DFT, from structures that the learned potential PET-MAD proposed. Each semilocal functional has its own relaxations, and any other method is a single point on those of r²SCAN+rVV10. A film is a bulk cell, strained from its own composition's stress-free polar phase. This phase takes its lowest orientation on that plane in r²SCAN+rVV10, while the polar one that it's set against isn't turned. The other methods mostly keep that orientation, which needn't be their lowest. The nearest checks against measurements follow, for r²SCAN+rVV10. The tetragonal phase's energy over the monoclinic's at 0 K, against the heats of that change in hot HfO2 and ZrO2: 28% too high on 2 values (mark 30%); the change is 98% off. This missed our marks. Whether the dopants with which one lab found a high remanent polarisation (Y, La, Sr, Ba, Nd, Sm and Er) favour polar over monoclinic HfO2, at 6.25%, more than those with a low one (Al, Ga, In, Mg, Co and Ni): 42 of 42 pairs go the right way. This met our marks. The order within either group wasn't tested. Which way HfO2's phases move with more Y, Sr, Ba, Mg or Ce, against experiment: 5 of 6 go the right way. This met our marks. The wrong one is Mg's."], "members": [{"member": "n = 0 (Hf32O64)", "r²SCAN+rVV10": 85.8, "r²SCAN": 85.9, "PBEsol": 80.2, "LDA": 76.8, "HSE06": 81.2, "RPA@r²SCAN": 83.0}, {"member": "n = 1 (Hf31MgO63)", "note": "Its own record lists a doubt. The cell that is listed as tetragonal is so only on average. It has distorted with the cell's own period, and only 18% of the Hf and Zr that could have eight bonds keep them. An undistorted tetragonal phase would lie higher.", "r²SCAN+rVV10": 61.6, "r²SCAN": 60.6, "PBEsol": 55.8, "LDA": 54.8, "HSE06": 56.3}, {"member": "n = 2 (Hf30Mg2O62)", "note": "Its own record lists a doubt. The cell that is listed as tetragonal is so only on average. It has distorted with the cell's own period, and only 53% of the Hf and Zr that could have eight bonds keep them. An undistorted tetragonal phase would lie higher.", "r²SCAN": 23.5, "PBEsol": 18.8, "LDA": 13.1, "HSE06": 19.1}]}, {"quantity": "the best-oriented polar phase's energy over that of the polar phase in the film's named orientation, in meV per formula unit", "methods_and_checks": ["DFT, from structures that the learned potential PET-MAD proposed. Each semilocal functional has its own relaxations, and any other method is a single point on those of r²SCAN+rVV10. A film is a bulk cell, strained from its own composition's stress-free polar phase. This phase takes its lowest orientation on that plane in r²SCAN+rVV10, while the polar one that it's set against isn't turned. The other methods mostly keep that orientation, which needn't be their lowest. The nearest checks against measurements follow, for r²SCAN+rVV10. The tetragonal phase's energy over the monoclinic's at 0 K, against the heats of that change in hot HfO2 and ZrO2: 28% too high on 2 values (mark 30%); the change is 98% off. This missed our marks. Whether the dopants with which one lab found a high remanent polarisation (Y, La, Sr, Ba, Nd, Sm and Er) favour polar over monoclinic HfO2, at 6.25%, more than those with a low one (Al, Ga, In, Mg, Co and Ni): 42 of 42 pairs go the right way. This met our marks. The order within either group wasn't tested. Which way HfO2's phases move with more Y, Sr, Ba, Mg or Ce, against experiment: 5 of 6 go the right way. This met our marks. The wrong one is Mg's."], "members": [{"member": "n = 0 (Hf32O64)", "r²SCAN+rVV10": 0.0, "r²SCAN": 0.0, "PBEsol": 0.0, "LDA": 0.0, "HSE06": 0.0, "RPA@r²SCAN": 0.0}, {"member": "n = 1 (Hf31MgO63)", "r²SCAN+rVV10": 0.0, "r²SCAN": 0.0, "PBEsol": 0.0, "LDA": 0.0, "HSE06": 0.0}, {"member": "n = 2 (Hf30Mg2O62)", "r²SCAN+rVV10": 0.0, "r²SCAN": 0.0, "PBEsol": 0.0, "LDA": 0.0, "HSE06": 0.0}], "agreement": {"margin": 2.0, "all methods": {"on_each_member's_sign": {"agree": 0, "disagree": 0, "too_close_to_tell": 3}, "on_each_pair's_order": {"agree": 0, "disagree": 0, "too_close_to_tell": 3}}, "r²SCAN against r²SCAN+rVV10": {"on_each_member's_sign": {"agree": 0, "disagree": 0, "too_close_to_tell": 3}, "on_each_pair's_order": {"agree": 0, "disagree": 0, "too_close_to_tell": 3}, "mean_difference": 0.0, "mean_absolute_difference_as_percent_of_the_mean_size": null, "mean_absolute_difference_in_changes_between_members_as_percent_of_their_mean_size": null}, "PBEsol against r²SCAN+rVV10": {"on_each_member's_sign": {"agree": 0, "disagree": 0, "too_close_to_tell": 3}, "on_each_pair's_order": {"agree": 0, "disagree": 0, "too_close_to_tell": 3}, "mean_difference": 0.0, "mean_absolute_difference_as_percent_of_the_mean_size": null, "mean_absolute_difference_in_changes_between_members_as_percent_of_their_mean_size": null}, "LDA against r²SCAN+rVV10": {"on_each_member's_sign": {"agree": 0, "disagree": 0, "too_close_to_tell": 3}, "on_each_pair's_order": {"agree": 0, "disagree": 0, "too_close_to_tell": 3}, "mean_difference": 0.0, "mean_absolute_difference_as_percent_of_the_mean_size": null, "mean_absolute_difference_in_changes_between_members_as_percent_of_their_mean_size": null}, "HSE06 against r²SCAN+rVV10": {"on_each_member's_sign": {"agree": 0, "disagree": 0, "too_close_to_tell": 3}, "on_each_pair's_order": {"agree": 0, "disagree": 0, "too_close_to_tell": 3}, "mean_difference": 0.0, "mean_absolute_difference_as_percent_of_the_mean_size": null, "mean_absolute_difference_in_changes_between_members_as_percent_of_their_mean_size": null}}}, {"quantity": "the polar phase's gap, in eV", "methods_and_checks": ["DFT, from structures that the learned potential PET-MAD proposed. Each semilocal functional has its own relaxations, and any other method is a single point on those of r²SCAN+rVV10. A film is a bulk cell, strained from its own composition's stress-free polar phase. The gap counts a defect's level. The nearest checks against measurements follow. The HSE06 gap, against a film of Hf0.5Zr0.5O2: 6% too high on 1 value (mark 10%). This met our marks."], "members": [{"member": "n = 0 (Hf32O64)", "r²SCAN+rVV10": 4.97, "r²SCAN": 4.98, "PBEsol": 4.38, "LDA": 4.37, "HSE06": 6.14, "G₀W₀@r²SCAN": 6.47}, {"member": "n = 1 (Hf31MgO63)", "r²SCAN+rVV10": 4.19, "r²SCAN": 4.28, "PBEsol": 3.77, "LDA": 3.73, "HSE06": 5.37}, {"member": "n = 2 (Hf30Mg2O62)", "r²SCAN+rVV10": 4.32, "r²SCAN": 4.38, "PBEsol": 3.85, "LDA": 3.84, "HSE06": 5.46}], "agreement": {"margin": 0.03, "all methods": {"on_each_member's_sign": {"agree": 3, "disagree": 0}, "on_each_pair's_order": {"agree": 3, "disagree": 0}}, "r²SCAN against r²SCAN+rVV10": {"on_each_member's_sign": {"agree": 3, "disagree": 0}, "on_each_pair's_order": {"agree": 3, "disagree": 0}, "mean_difference": 0.0533, "mean_absolute_difference_as_percent_of_the_mean_size": 1.2, "mean_absolute_difference_in_changes_between_members_as_percent_of_their_mean_size": 10.3}, "PBEsol against r²SCAN+rVV10": {"on_each_member's_sign": {"agree": 3, "disagree": 0}, "on_each_pair's_order": {"agree": 3, "disagree": 0}, "mean_difference": -0.493, "mean_absolute_difference_as_percent_of_the_mean_size": 11.0}, "LDA against r²SCAN+rVV10": {"on_each_member's_sign": {"agree": 3, "disagree": 0}, "on_each_pair's_order": {"agree": 3, "disagree": 0}, "mean_difference": -0.513, "mean_absolute_difference_as_percent_of_the_mean_size": 11.4, "mean_absolute_difference_in_changes_between_members_as_percent_of_their_mean_size": 17.9}, "HSE06 against r²SCAN+rVV10": {"on_each_member's_sign": {"agree": 3, "disagree": 0}, "on_each_pair's_order": {"agree": 3, "disagree": 0}, "mean_difference": 1.16, "mean_absolute_difference_as_percent_of_the_mean_size": 25.9, "mean_absolute_difference_in_changes_between_members_as_percent_of_their_mean_size": 5.1}}}, {"quantity": "the barrier to uniform reversal by the tetragonal structure, in meV per formula unit", "methods_and_checks": ["DFT, from structures that the learned potential PET-MAD proposed. Each semilocal functional has its own relaxations, and any other method is a single point on those of r²SCAN+rVV10. A film is a bulk cell, strained from its own composition's stress-free polar phase. A barrier is its top over the starting state, so it leaves out the larger climb from any lower structure on the way. Barriers have no measured values. The nearest checks against measurements follow, for r²SCAN+rVV10. The steepest slope of a uniform reversal's energy against its polarisation, on the route where it's least, against the coercive fields along c of (111) HfO2 films with Ce, Y or Zr: 7.7 times as large on 5 values (mark 50%). This missed our marks. Films switch by nuclei and moving walls."], "members": [{"member": "n = 0 (Hf32O64)", "r²SCAN+rVV10": 88.6, "r²SCAN": 87.1, "PBEsol": 82.9, "LDA": 83.2, "HSE06": 83.3, "RPA@r²SCAN": 88.2}, {"member": "n = 1 (Hf31MgO63)", "r²SCAN+rVV10": 70.6, "r²SCAN": 70.1, "PBEsol": 67.6, "LDA": 67.0, "HSE06": 64.9}, {"member": "n = 2 (Hf30Mg2O62)", "r²SCAN+rVV10": 50.4, "r²SCAN": 51.0, "PBEsol": 47.2, "LDA": 45.3, "HSE06": 47.0}], "agreement": {"margin": 2.0, "all methods": {"on_each_member's_sign": {"agree": 3, "disagree": 0}, "on_each_pair's_order": {"agree": 3, "disagree": 0}}, "r²SCAN against r²SCAN+rVV10": {"on_each_member's_sign": {"agree": 3, "disagree": 0}, "on_each_pair's_order": {"agree": 3, "disagree": 0}, "mean_difference": -0.467, "mean_absolute_difference_as_percent_of_the_mean_size": 1.2, "mean_absolute_difference_in_changes_between_members_as_percent_of_their_mean_size": 5.5}, "PBEsol against r²SCAN+rVV10": {"on_each_member's_sign": {"agree": 3, "disagree": 0}, "on_each_pair's_order": {"agree": 3, "disagree": 0}, "mean_difference": -3.97, "mean_absolute_difference_as_percent_of_the_mean_size": 5.7, "mean_absolute_difference_in_changes_between_members_as_percent_of_their_mean_size": 7.1}, "LDA against r²SCAN+rVV10": {"on_each_member's_sign": {"agree": 3, "disagree": 0}, "on_each_pair's_order": {"agree": 3, "disagree": 0}, "mean_difference": -4.7, "mean_absolute_difference_as_percent_of_the_mean_size": 6.7, "mean_absolute_difference_in_changes_between_members_as_percent_of_their_mean_size": 4.7}, "HSE06 against r²SCAN+rVV10": {"on_each_member's_sign": {"agree": 3, "disagree": 0}, "on_each_pair's_order": {"agree": 3, "disagree": 0}, "mean_difference": -4.8, "mean_absolute_difference_as_percent_of_the_mean_size": 6.9, "mean_absolute_difference_in_changes_between_members_as_percent_of_their_mean_size": 6.0}}}, {"quantity": "the barrier to uniform reversal across the cation planes, in meV per formula unit", "methods_and_checks": ["DFT, from structures that the learned potential PET-MAD proposed. Each semilocal functional has its own relaxations, and any other method is a single point on those of r²SCAN+rVV10. A film is a bulk cell, strained from its own composition's stress-free polar phase. A barrier is its top over the starting state, so it leaves out the larger climb from any lower structure on the way. Barriers have no measured values. The nearest checks against measurements follow, for r²SCAN+rVV10. The steepest slope of a uniform reversal's energy against its polarisation, on the route where it's least, against the coercive fields along c of (111) HfO2 films with Ce, Y or Zr: 7.7 times as large on 5 values (mark 50%). This missed our marks. Films switch by nuclei and moving walls."], "members": [{"member": "n = 0 (Hf32O64)", "r²SCAN+rVV10": 169.9, "r²SCAN": 184.3, "PBEsol": 172.6, "LDA": 168.7, "HSE06": 202.0, "RPA@r²SCAN": 181.5}, {"member": "n = 1 (Hf31MgO63)", "r²SCAN+rVV10": 162.1, "r²SCAN": 173.7, "PBEsol": 163.5, "LDA": 161.1, "HSE06": 188.7}, {"member": "n = 2 (Hf30Mg2O62)", "r²SCAN+rVV10": 171.1, "r²SCAN": 180.0, "PBEsol": 168.3, "LDA": 167.7, "HSE06": 193.4}], "agreement": {"margin": 2.0, "all methods": {"on_each_member's_sign": {"agree": 3, "disagree": 0}, "on_each_pair's_order": {"agree": 2, "disagree": 0, "too_close_to_tell": 1}}, "r²SCAN against r²SCAN+rVV10": {"on_each_member's_sign": {"agree": 3, "disagree": 0}, "on_each_pair's_order": {"agree": 2, "disagree": 0, "too_close_to_tell": 1}, "mean_difference": 11.6, "mean_absolute_difference_as_percent_of_the_mean_size": 6.9, "mean_absolute_difference_in_changes_between_members_as_percent_of_their_mean_size": 61.1}, "PBEsol against r²SCAN+rVV10": {"on_each_member's_sign": {"agree": 3, "disagree": 0}, "on_each_pair's_order": {"agree": 2, "disagree": 0, "too_close_to_tell": 1}, "mean_difference": 0.433, "mean_absolute_difference_as_percent_of_the_mean_size": 1.4, "mean_absolute_difference_in_changes_between_members_as_percent_of_their_mean_size": 61.1}, "LDA against r²SCAN+rVV10": {"on_each_member's_sign": {"agree": 3, "disagree": 0}, "on_each_pair's_order": {"agree": 2, "disagree": 0, "too_close_to_tell": 1}, "mean_difference": -1.87, "mean_absolute_difference_as_percent_of_the_mean_size": 1.1, "mean_absolute_difference_in_changes_between_members_as_percent_of_their_mean_size": 26.7}, "HSE06 against r²SCAN+rVV10": {"on_each_member's_sign": {"agree": 3, "disagree": 0}, "on_each_pair's_order": {"agree": 2, "disagree": 0, "too_close_to_tell": 1}, "mean_difference": 27.0, "mean_absolute_difference_as_percent_of_the_mean_size": 16.1, "mean_absolute_difference_in_changes_between_members_as_percent_of_their_mean_size": 108.9}}}, {"quantity": "the barrier on the lowest free path found, in meV per formula unit", "methods_and_checks": ["DFT, from structures that the learned potential PET-MAD proposed. Each semilocal functional has its own relaxations, and any other method is a single point on those of r²SCAN+rVV10. A film is a bulk cell, strained from its own composition's stress-free polar phase. A barrier is its top over the starting state, so it leaves out the larger climb from any lower structure on the way. On a free path the rows of atoms needn't reverse in step, so its barrier depends on the cell's size. The main method is r²SCAN+rVV10. The other methods have only the saddle that is highest in the main one. Barriers have no measured values. The nearest checks against measurements follow, for r²SCAN+rVV10. The steepest slope of a uniform reversal's energy against its polarisation, on the route where it's least, against the coercive fields along c of (111) HfO2 films with Ce, Y or Zr: 7.7 times as large on 5 values (mark 50%). This missed our marks. Films switch by nuclei and moving walls."], "members": [{"member": "n = 0 (Hf32O64)", "r²SCAN+rVV10": 38.2, "r²SCAN": 38.5, "PBEsol": 34.8, "LDA": 37.0, "HSE06": 40.7}, {"member": "n = 1 (Hf31MgO63)", "note": "Its own record lists a doubt. In PET-MAD the free path passes through a structure 53 meV per formula unit below both polar states. The barrier that is given counts from the start, and the climb out of that structure is larger.", "r²SCAN+rVV10": 33.5, "r²SCAN": 33.4, "PBEsol": 30.8, "LDA": 33.2, "HSE06": 35.4}, {"member": "n = 2 (Hf30Mg2O62)", "r²SCAN+rVV10": 41.5, "r²SCAN": 42.0, "PBEsol": 38.7, "LDA": 33.5, "HSE06": 39.1}], "agreement": {"margin": 2.0, "all methods": {"on_each_member's_sign": {"agree": 3, "disagree": 0}, "on_each_pair's_order": {"agree": 1, "disagree": 1, "too_close_to_tell": 1}}, "r²SCAN against r²SCAN+rVV10": {"on_each_member's_sign": {"agree": 3, "disagree": 0}, "on_each_pair's_order": {"agree": 3, "disagree": 0}, "mean_difference": 0.233, "mean_absolute_difference_as_percent_of_the_mean_size": 0.8, "mean_absolute_difference_in_changes_between_members_as_percent_of_their_mean_size": 7.5}, "PBEsol against r²SCAN+rVV10": {"on_each_member's_sign": {"agree": 3, "disagree": 0}, "on_each_pair's_order": {"agree": 3, "disagree": 0}, "mean_difference": -2.97, "mean_absolute_difference_as_percent_of_the_mean_size": 7.9, "mean_absolute_difference_in_changes_between_members_as_percent_of_their_mean_size": 8.8}, "LDA against r²SCAN+rVV10": {"on_each_member's_sign": {"agree": 3, "disagree": 0}, "on_each_pair's_order": {"agree": 1, "disagree": 1, "too_close_to_tell": 1}, "mean_difference": -3.17, "mean_absolute_difference_as_percent_of_the_mean_size": 8.4, "mean_absolute_difference_in_changes_between_members_as_percent_of_their_mean_size": 96.3}, "HSE06 against r²SCAN+rVV10": {"on_each_member's_sign": {"agree": 3, "disagree": 0}, "on_each_pair's_order": {"agree": 2, "disagree": 0, "too_close_to_tell": 1}, "mean_difference": 0.667, "mean_absolute_difference_as_percent_of_the_mean_size": 6.0, "mean_absolute_difference_in_changes_between_members_as_percent_of_their_mean_size": 61.2}}}, {"quantity": "the polarisation that reverses by the tetragonal structure, in μC/cm²", "methods_and_checks": ["DFT, from structures that the learned potential PET-MAD proposed. Each semilocal functional has its own relaxations, and any other method is a single point on those of r²SCAN+rVV10. A film is a bulk cell, strained from its own composition's stress-free polar phase. The nearest checks against measurements follow, for r²SCAN+rVV10. The polarisation by the tetragonal route, against spontaneous ones inferred from Y-doped HfO2 films: 12% off on 3 values (mark 20%). This met our marks. That polarisation, against √3 times the remanent one of (111) HfO2 films with Ce, Y or Zr: 2.1 times as large on 5 values (mark 20%); the changes are 46% off; 2 of 2 go the right way. This missed our marks. A remanent value counts only the part of a film that is polar and switches."], "members": [{"member": "n = 0 (Hf32O64)", "r²SCAN+rVV10": 54.0, "r²SCAN": 52.1, "PBEsol": 54.4, "LDA": 56.8}, {"member": "n = 1 (Hf31MgO63)", "r²SCAN+rVV10": 50.2, "r²SCAN": 48.4, "PBEsol": 50.6, "LDA": 52.8}, {"member": "n = 2 (Hf30Mg2O62)", "r²SCAN+rVV10": 46.5, "r²SCAN": 45.3, "PBEsol": 47.0, "LDA": 48.8}], "agreement": {"margin": 0.3, "all methods": {"on_each_member's_sign": {"agree": 3, "disagree": 0}, "on_each_pair's_order": {"agree": 3, "disagree": 0}}, "r²SCAN against r²SCAN+rVV10": {"on_each_member's_sign": {"agree": 3, "disagree": 0}, "on_each_pair's_order": {"agree": 3, "disagree": 0}, "mean_difference": -1.63, "mean_absolute_difference_as_percent_of_the_mean_size": 3.3, "mean_absolute_difference_in_changes_between_members_as_percent_of_their_mean_size": 9.3}, "PBEsol against r²SCAN+rVV10": {"on_each_member's_sign": {"agree": 3, "disagree": 0}, "on_each_pair's_order": {"agree": 3, "disagree": 0}, "mean_difference": 0.433, "mean_absolute_difference_as_percent_of_the_mean_size": 0.9, "mean_absolute_difference_in_changes_between_members_as_percent_of_their_mean_size": 1.3}, "LDA against r²SCAN+rVV10": {"on_each_member's_sign": {"agree": 3, "disagree": 0}, "on_each_pair's_order": {"agree": 3, "disagree": 0}, "mean_difference": 2.57, "mean_absolute_difference_as_percent_of_the_mean_size": 5.1, "mean_absolute_difference_in_changes_between_members_as_percent_of_their_mean_size": 6.7}}}, {"quantity": "the polarisation that reverses across the cation planes, in μC/cm²", "methods_and_checks": ["DFT, from structures that the learned potential PET-MAD proposed. Each semilocal functional has its own relaxations, and any other method is a single point on those of r²SCAN+rVV10. A film is a bulk cell, strained from its own composition's stress-free polar phase. The nearest checks against measurements follow, for r²SCAN+rVV10. The polarisation by the tetragonal route, against spontaneous ones inferred from Y-doped HfO2 films: 12% off on 3 values (mark 20%). This met our marks. That polarisation, against √3 times the remanent one of (111) HfO2 films with Ce, Y or Zr: 2.1 times as large on 5 values (mark 20%); the changes are 46% off; 2 of 2 go the right way. This missed our marks. A remanent value counts only the part of a film that is polar and switches."], "members": [{"member": "n = 0 (Hf32O64)", "r²SCAN+rVV10": 68.1, "r²SCAN": 69.3, "PBEsol": 67.7, "LDA": 67.4}, {"member": "n = 1 (Hf31MgO63)", "r²SCAN+rVV10": 66.8, "r²SCAN": 68.0, "PBEsol": 66.5, "LDA": 66.3}, {"member": "n = 2 (Hf30Mg2O62)", "r²SCAN+rVV10": 69.4, "r²SCAN": 70.0, "PBEsol": 68.9, "LDA": 69.2}], "agreement": {"margin": 0.3, "all methods": {"on_each_member's_sign": {"agree": 3, "disagree": 0}, "on_each_pair's_order": {"agree": 3, "disagree": 0}}, "r²SCAN against r²SCAN+rVV10": {"on_each_member's_sign": {"agree": 3, "disagree": 0}, "on_each_pair's_order": {"agree": 3, "disagree": 0}, "mean_difference": 1.0, "mean_absolute_difference_as_percent_of_the_mean_size": 1.5, "mean_absolute_difference_in_changes_between_members_as_percent_of_their_mean_size": 23.1}, "PBEsol against r²SCAN+rVV10": {"on_each_member's_sign": {"agree": 3, "disagree": 0}, "on_each_pair's_order": {"agree": 3, "disagree": 0}, "mean_difference": -0.4, "mean_absolute_difference_as_percent_of_the_mean_size": 0.6, "mean_absolute_difference_in_changes_between_members_as_percent_of_their_mean_size": 7.7}, "LDA against r²SCAN+rVV10": {"on_each_member's_sign": {"agree": 3, "disagree": 0}, "on_each_pair's_order": {"agree": 3, "disagree": 0}, "mean_difference": -0.467, "mean_absolute_difference_as_percent_of_the_mean_size": 0.7, "mean_absolute_difference_in_changes_between_members_as_percent_of_their_mean_size": 19.2}}}]}